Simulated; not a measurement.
{"formula": "Na2YHgF8", "space_group": "P-1", "property": "altermagnetism and spin splitting", "method": {"name": "r²SCAN", "program": "dft", "known_error": "Its classing of a given order agreed with a second analysis for all 137 antiferromagnets in our tests, so it is as sure as the calculated order and structure."}, "notes": ["These values belong to the calculated collinear order, which may well not be the real one, and another order would have others.", "The values leave out spin–orbit coupling.", "The remaining notes are on the crystal's structure and ground state.", "r²SCAN can choose the wrong magnetic order, or give one to a crystal that really has none."], "caution": "The crystal's structure or ground state is in some doubt; see the notes after the results.", "structure": {"cell": {"a": 3.815, "b": 5.432, "c": 7.742, "alpha": 86.8, "beta": 90.1, "gamma": 87.43}, "sites": [["Na", "2i", 0.4987, 0.503, 0.2469], ["Y", "1a", 0, 0, 0], ["Hg", "1b", 0, 0, 0.5], ["F", "2i", 0.0205, 0.2621, 0.7741], ["F", "2i", 0.0334, 0.2091, 0.2623], ["F", "2i", 0.4381, 0.7593, 0.4887], ["F", "2i", 0.4983, 0.7703, 0.9759]], "relaxed_in": "r²SCAN", "starting_structure": "a calculated one from the Alexandria database"}, "values": {"is_altermagnet": false, "largest_spin_moment_within_a_sphere_μB": 0.32}, "ground_state": {"method": "r²SCAN", "program": "dft", "energy_above_hull_meV_per_atom": 47, "magnetic_order": "antiferromagnetic", "kind_of_order_is_decided_in_this_method": false}, "notes_on_the_results": {"notes": ["In the calculated order, spins are parallel out to 3.81 Å, and opposed in all of the Hg–Hg pairs at 5.43 Å and in all at 6.50 Å. The real crystal's pattern can be another.", "It isn't an altermagnet, since a translation takes one spin's atoms to the other's, which makes the two spins' bands the same at every k-point. None of the orders that were searched is one.", "The remaining notes are on the crystal's structure and ground state.", "The magnetic order is undecided, since the lowest states are too close to rank with confidence.", "The gap depends on the order: in r²SCAN and on the same k-points, another state, with a net moment of 1.0 μB per formula unit, has a gap that is 0.10 eV narrower.", "At its size, the gap in r²SCAN is typically 20 to 40% too narrow, by our tests, and can be under half the real one."]}}